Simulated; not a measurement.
{"formula": "K2TiO3", "space_group": "Cmcm", "property": "point defect", "of": {"defect": "Cl on O's site", "site": ["O", "4c", 0, 0.8379, 0.25]}, "method": {"name": "r²SCAN supercell at one k-point, searched from several starting structures in PBEsol, relaxed in VASP, given its energies by single points in our DFT code, corrected for its size, and set against HSE06's band edges", "program": "VASP 6.6.1 for the supercells' structures, with our DFT code for their energies, our DFT code for the band edges and the permittivity, our DFT code for the search for higher spins, and pydefect 0.10.1 for the correction", "known_error": "Twenty donors' levels were 0.15 eV from measured ones on average, but the seven deeper than 0.1 eV were 0.4 off and the worst 1.4; formation energies were 0.5 eV off for Schottky and Frenkel pairs, nearly all in halides, and a like calculation of neutral oxygen vacancies was 0.8 eV off. All those tests but the oxygen vacancies' had VASP's energies for the supercells, and not our DFT code's. For those energies the cells weren't relaxed again in our DFT code, which would usually change the energies only slightly. A capture's relaxation and emission peak are more sensitive to that."}, "notes": ["The remaining notes are on the crystal's structure and ground state.", "In a wide-gap oxide of Ti, V, Nb, Ta, Mo or W, the gap in r²SCAN is typically 0 to 15% below the measured edge of absorption, by our tests."], "caution": "Some of these results are doubtful; see the notes after them.", "structure": {"cell": {"a": 10.029, "b": 6.955, "c": 5.446}, "sites": [["K", "8g", 0.1624, 0.1482, 0.25], ["Ti", "4c", 0, 0.5852, 0.25], ["O", "4c", 0, 0.8379, 0.25], ["O", "8e", 0.3737, 0, 0]], "relaxed_in": "r²SCAN", "starting_structure": "a calculated one from the Materials Project"}, "values": {"host_band_gap_eV": 5.19, "stable_charges": null, "transition_levels": [{"charges": "+1/0", "above_valence_band_eV": 3.82, "below_conduction_band_eV": 1.37}, {"charges": "0/-1", "above_valence_band_eV": null, "below_conduction_band_eV": null}], "formation_energy_with_fermi_level_at_valence_band_top_eV": {"+1": -1.85, "0": 1.96, "-1": null}, "formation_energy_with_fermi_level_in_mid_gap_eV": 0.74, "growth_for_these_energies": {"favours_the_defect": "most", "chemical_potentials_from_elements_at_0_K_eV": {"Cl": -4.08, "O": -4.77}, "in_equilibrium_with": ["solid KCl from the Materials Project", "solid TiO from the Materials Project"]}, "unpaired_electrons": {"+1": 0, "0": 1, "-1": null}, "capture_of_a_carrier": {"charge_before": 0, "captures": "hole", "zero_phonon_line_eV": 3.82, "relaxation_energy_eV": 1.13, "mean_phonon_energy_meV": 62, "huang_rhys_factor": null, "classical_barrier_to_nonradiative_capture_eV": null, "emission_peak_if_radiative_eV": 2.69, "emission_width_at_300_K_eV": 0.68}}, "ground_state": {"method": "r²SCAN", "program": "our DFT code", "energy_above_hull_meV_per_atom": 0, "magnetic_order": "none"}, "notes_on_the_results": {"notes": ["Charges from +1 to −1 were calculated, in a supercell of 72 atoms whose images lie 10.0 Å apart. There, at one mean-value k-point, away from Γ, VASP relaxed ten defect structures with PBEsol, and then, with r²SCAN, the best at each charge that the defect held. A relaxation stops, often at its first step in the second functional, once it is predicted to gain under 4 meV more in the first or 8 meV in the second, and that gain is counted. One that runs out of steps may have up to 50 meV left. The size correction (after Kumagai and Oba) uses a static permittivity of 7 to 24 by axis. Of two sites it is on the one that is lowest at a charge of +1, by 0.25 eV in PBEsol. Its other charges were started only there, and on another site its levels may differ.", "Aligned by the mean electrostatic potential, HSE06's valence-band top lies 0.69 eV below r²SCAN's, and its conduction-band bottom 0.54 eV above r²SCAN's, whose gap is 3.96 eV with the supercell's settings. Unless it is said below, a deep level stays put while those edges move, so its depth changes by that edge's shift.", "The formation energies and levels are from single points in our DFT code with r²SCAN, at the same k-point, on the structures that VASP relaxed: the perfect cell's and the defect's at charges of +1, 0 and −1. The elements' energies are our DFT code's too, as the chemical potentials are. The structures, the spins, the orbitals that decide which states count and the relaxation that follows a capture are VASP's. So are r²SCAN's own gap and band edges above, and the energy by which the perfect crystal traps a carrier, which therefore compares only roughly with the energies here.", "At a charge of +1, it has 1 Ti at 2.28 Å and 2 K at 2.88 Å, where O had 1 Ti at 1.76 Å and 2 K at 2.70 Å, and lies 0.3 Å off the site. At a charge of 0, with one unpaired electron and 72% of the atoms' spin on one Ti, it has 1 Ti at 2.51 Å and 6 K at 2.85 to 3.23 Å, where O had 1 Ti at 1.76 Å and 6 K at 2.70 to 3.17 Å, and lies 0.3 Å off the site. At a charge of −1, it has 1 Ti at 2.54 Å and 7 K at 2.83 to 3.50 Å, where O had 1 Ti at 1.76 Å and 7 K at 2.70 to 3.63 Å, and lies 0.4 Å off the site.", "Where a closed shell's last filled and first empty orbitals lay close in energy and were at least partly localised, our DFT code relaxed it in r²SCAN both without spin and as a triplet. For the charge of −1, where they lay 0.05 eV apart, the triplet puts an electron into the conduction band, and so isn't counted as a state of the defect; its total energy is 0.27 eV lower than the closed shell's. With the true, wider gap the defect might hold such a triplet, so the spin at −1 is unsure in r²SCAN. No state with opposed spins and no net moment was sought.", "For the charge of −1 the higher spin is passed over only for how its spread carriers are counted. With the true, wider gap the defect might hold them otherwise than in r²SCAN, and that spin might then be the lower. So the energy at a charge of −1 turns on that, and isn't settled. That leaves the list of stable charges and the level (0/−1) unsettled.", "At a charge of 0 the defect can capture a hole from the valence-band top, which frees 3.82 eV. The atoms then move, by 1.8 amu^½ Å in mass-weighted distance, and give 1.13 eV to phonons, so the emission peaks at 2.69 eV. Of that relaxation, 0.38 eV is the correction for the cell's size, mostly for the ions' polarisation beyond it. The motion and its forces are only those within the cell. By the forces that set off that motion, the phonons' mean energy is 62 meV. That makes the band 0.62 eV wide at half its height in the cold, and 0.68 eV at 300 K. The classical barrier to capture and the Huang–Rhys factor are too sensitive to the small forces that were left on the initial structure to be given. Any error in HSE06's gap passes into these energies. Stiff modes rule the phonons' mean energy, so a Huang–Rhys factor made from it would be a lower bound. The hole is taken from its band's edge, though by this method it first traps itself in this crystal, by 0.72 eV, which would lower the zero-phonon line by as much. In our tests in GaN, this method's emission peaks were 0.15 to 0.9 eV too low.", "These numbers aren't settled, and are only for information. The charges that came out stable are +1, 0 and −1. With the Fermi level at the valence-band top, the formation energy came out at 7.09 eV at a charge of −1. Counted from the valence-band top, the runs put the level (0/−1) at 5.13 eV.", "Cl₂ and O₂ are taken as no richer than at 1000 K and 1 bar, and all else is at 0 K. With the Fermi level less than 1.85 eV above the valence-band top its energy is below zero, so it would form until it had pushed the Fermi level back. The supercell's shape and volume were held, and the strain around this Cl reaches its images, so the formation energies may be too high or too low.", "By this method, the last electron at a charge of −1 is bound hardly more deeply, if at all, than one that traps itself in the perfect crystal, which gains 0.59 eV with its self-interaction avoided. So it may belong or pass to the host, and that charge may not be stable. Only the nearest neighbours are listed, so longer bonds may be left out. In such a compound of Ti, HSE06's gap may be too wide as well as too narrow, and the levels' depths err with it. The edges' error also passes into the formation energies of charged states, and of those with a shallow or localised carrier."]}, "run_times": {"this_property": ["Our DFT code, r²SCAN single point (12 atoms, 75 k-points): 8 s on 4 vCPUs (AMD EPYC).", "Our DFT code, HSE06 single point with band energies (12 atoms, 36 k-points, bands at 2 k-points): 36 s on 16 vCPUs (AMD EPYC).", "Our DFT code, r²SCAN single point with band energies (12 atoms, 90 k-points, bands at 4 k-points): 8 s on 4 vCPUs (AMD EPYC).", "Our DFT code, r²SCAN DFPT Γ-point phonons, permittivity and Born charges with their ground state (12 atoms, 75 k-points, further k-points of its own for the field's response): 27 s on 16 vCPUs (AMD EPYC).", "pydefect, finite-size charge corrections, 13 runs: 2 to 4 s each on 4 vCPUs (Intel Xeon), summing to 35 s.", "Our DFT code, r²SCAN relaxation of a supercell's atoms, to compare its spins, 2 runs (72 atoms, 1 k-point): 2.1 min (4 steps) and 4.3 min (spin-polarised, 5 steps) on 4 vCPUs (Intel Xeon).", "Our DFT code, r²SCAN single point, 4 runs (72 atoms, 1 k-point): from 49 s (charged cell) to 93 s (spin-polarised) on 4 vCPUs (Intel Xeon), summing to 4.2 min.", "Its runs, timed or not, include those on the perfect crystal, and any on an element, but not those behind its hull of competing phases."]}}